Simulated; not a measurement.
{"formula": "KSr2ScCl8", "space_group": "P2/m", "property": "effective masses", "method": {"name": "r²SCAN+rVV10 without spin–orbit coupling or phonons, as the bare bands' conductivity masses, averaged over each edge's carriers at 300 K", "program": "The DFT code and BoltzTraP2 26.3.1"}, "notes": ["A carrier's mass is the harmonic mean over directions.", "The distance to the next band is the least at one k-point, among the states within 0.1 eV of the edge.", "Values are capped at 50 mₑ. A heavier mass is only rough, and the interpolation's noise can make it far too light.", "Coordinates of k are in the reciprocal axes of the conventional cell.", "The remaining notes are on the crystal's structure and ground state.", "The gap of a halide in r²SCAN+rVV10 is typically 25 to 35% too narrow, by our tests."], "caution": "Some of these results are doubtful; see the notes after them.", "values": {"electron_mass_mₑ": 19, "electron_masses_by_direction_mₑ": {"at 13° from a": 11, "at 13° from the normal to the ab plane": 17, "along b": "over 50"}, "electron_density_of_states_mass_mₑ": 19, "effective_density_of_conduction_states_at_300_K_per_cm3": 2e+21, "conduction_bottom_at": "zone-boundary point k = (0.5, 0.5, 0.5)", "distance_to_the_next_conduction_band_eV": 0.0, "hole_mass_mₑ": 6.9, "hole_masses_by_direction_mₑ": {"at 20° from [10−1]": 2.6, "at 17° from [101]": 24, "along b": "over 50"}, "hole_density_of_states_mass_mₑ": 9.0, "effective_density_of_valence_states_at_300_K_per_cm3": 6.7e+20, "valence_top_at": "Γ", "distance_to_the_next_valence_band_eV": 0.18}, "structure": {"cell": {"a": 6.286, "b": 8.765, "c": 6.512, "beta": 89.87}, "sites": [["K", "1a", 0, 0, 0], ["Sr", "2l", 0.5, 0.2532, 0.5], ["Sc", "1b", 0, 0.5, 0], ["Cl", "2m", 0.2565, 0, 0.6262], ["Cl", "2n", 0.2339, 0.5, 0.6787], ["Cl", "4o", 0.2293, 0.2968, 0.1451]], "relaxed_in": "r²SCAN+rVV10", "starting_structure": "a calculated one from the Alexandria database"}, "ground_state": {"method": "r²SCAN+rVV10", "program": "dft", "energy_above_hull_meV_per_atom": 73, "magnetic_order": "none"}, "notes_on_the_results": {"notes": ["Electrons, whose edge lies at the zone-boundary point k = (0.5, 0.5, 0.5): 10.8 mₑ at 13° from a, 16.9 at 13° from the normal to the ab plane and 170 along b, with a harmonic mean of 19.0. Their density-of-states mass, with all bands and valleys, is 18.8 mₑ. At the edge's own wavevector, the next band lies 0.05 eV higher. Among the states within 0.1 eV of the edge, that vertical distance falls to zero.", "Holes, whose edge lies at Γ: 2.63 mₑ at 20° from [10−1], 23.8 at 17° from [101] and 67 along b, with a harmonic mean of 6.86. Their density-of-states mass, with all bands and valleys, is 8.96 mₑ. At the edge's own wavevector, the next band lies 0.30 eV lower. Among the states within 0.1 eV of the edge, that vertical distance falls to about 0.18 eV."], "on_the_method": {"known_error": "We have no test on bands as narrow as its electrons' and holes', whose masses depend strongly on the functional, and whose real carriers often hop as small polarons."}}, "run_times": {"this_property": ["r²SCAN+rVV10 single point with band energies, 5 runs (12 atoms, 36 k-points): from 11 s (bands at 52 k-points) to 26 s (bands at 320 k-points) on 16 vCPUs (Intel Xeon), summing to 96 s.", "BoltzTraP2, band interpolation and Boltzmann transport (12 atoms, 8 bands, 383 irreducible k-points): 6 s on 4 vCPUs (Intel Xeon).", "Together these used 26 vCPU-minutes."]}}